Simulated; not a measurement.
{"what": "The passage of one Si atom through graphene with a single C vacancy whose 3 rim atoms are replaced by N.", "series": ["Non-metal atoms through graphene with a single C vacancy whose 3 rim atoms are replaced by N (the atom changes)", "Si atoms through openings in graphene (the opening changes)"], "method": "Plane-wave PAW DFT in VASP 6.6.1, with Gaussian smearing of 0.05 eV, and a correction of the energy for the cell's dipole. Structures, and every value that names no other method, are from r²SCAN+rVV10 on a shifted 2×2 k-mesh, at its own lattice constant. Structures, paths and vibrations are on quicker settings (450 eV, coarser grids and softer datasets), and the values under energies are single points at 500 eV. At each minimum and top the next lower total moment was tried too. So was the next higher, if the free guest and the empty sheet have that much, if moments were opposed, or if the gap for turning a spin was under 1.2 eV. Where a low-lying state had two or more unpaired electrons on separate atoms, one start with those opposed was tried as well. The values of HSE06+D3(BJ), rev-vdW-DF2, RPBE+D3(0) are single points at those structures, from r²SCAN+rVV10's lowest spin state and any of another total within 0.4 eV, and not their own minima or saddles. D3 is added by the library dftd3, with no three-body term. Each value under energies includes the change that r²SCAN+rVV10 gave on a shifted 4×4 k-mesh. The periodic cell is neutral, with one guest, and the sheet free-standing, with no substrate or field. Spin is collinear, with no spin–orbit coupling. Energies are static, with no zero-point or thermal terms, except where they say so.", "search": "The learned potential PET-MAD-S 1.6 proposed the structures: it dropped the atom on up to ten spots of each face (or of one, where they're alike) and put it at 16 random places in the sheet, all within 2.3 Å of the defect's middle, and relaxed 7 ways through, of which 1 had its minima relaxed in DFT. The minima and tops given here were then relaxed in r²SCAN+rVV10, with every atom free and the cell fixed, by our own optimiser. A hop's images were roughly relaxed across it, each with a spring to its proposed place, and its saddle was then converged with no spring. A saddle's order was tested only in the guest's own vibrations. The atom was also dropped into the widest channel in r²SCAN+rVV10 itself, and straight over the potential's best landing if that lay within the sheet and no other drop had reached it. The path is the lowest over all those hops, which may be joined through copies by symmetry. Hops that looked far lower than the highest weren't climbed. No path was tried on which the atom stays behind in place of one of the sheet's, or carries one away, so a lower route may exist.", "lab_check": "This kind missed its only measured barrier: r²SCAN+rVV10 gives 4.2 eV for H through flat graphene, four times the 1.0 eV that one lab infers for it (Sun et al., arXiv:1912.09220), perhaps of another process. H's binding to graphene is within 3% of a value inferred from its lifetime on graphite, and Si's bond in graphene's vacancy within 4% of its imaged length. Six of seven observed sites or moments are right. The exception is H on h-BN, which is seen on B in a thin film, and here rests unbonded. Nothing is checked for the chalcogenides, or for a barrier at a defect.", "known_errors": "The search can miss a lower path or minimum. Two random cases that were searched again, harder and from another seed, gave the same within 1 meV, which is too few to say how often. The cell's size is still untested for atoms. The other functionals are at the main one's lattice constant, so part of their spread is strain. In graphene and h-BN, RPBE gains about 0.8 eV for each Å by which the sheet's bonds lengthen in all, which can be most of a low barrier, and rev-vdW-DF2 a third of that. ", "definitions": "A minimum counts if the guest has pulled none of the sheet's atoms from its place and lies within 3.1 Å of the defect's axis, or else only where no other was found. A landing is the lowest such one that an atom dropped from that side relaxed into, which can lie within the sheet, or any lower one on the paths at over 0.5 Å from the middle on that side, if the way from there has the same top. A barrier is the path's top over that landing, so it leaves out the energy to get away again afterwards. The binding energy is the free atom's and the empty sheet's, less that of the deepest minimum that counts, which needn't lie on the path. A height is over the sheet's middle plane, as that lies about the atom. ", "empty_sheet": {"cell": "N3C68", "lattice_constant_A": 2.456, "faces_are_alike": true, "widest_straight_channel_radius_to_the_nuclei_A": 1.49, "buckling_A": 0.38, "cell_moment_muB": {"r²SCAN+rVV10": 1.0, "HSE06+D3(BJ)": 1.0, "rev-vdW-DF2": 0.72, "RPBE+D3(0)": 0.89}, "about": "It was relaxed from the lowest form that an earlier search, in our DFT code, had found from starts near the plain cut. One whose atoms have hopped to other sites could be lower.", "largest_move_as_the_opening_relaxed_A": 0.22}, "free_atom_moment_muB": {"r²SCAN+rVV10": 2.0, "HSE06+D3(BJ)": 2.0, "rev-vdW-DF2": 2.0, "RPBE+D3(0)": 2.0}, "outcome": "In r²SCAN+rVV10 the top lies 3.6 eV under the free atom, so the barrier and any rate are only those of moving between two bound sites, and not of getting free. In r²SCAN+rVV10 the opening holds the atom 6.2 eV more tightly than the perfect sheet's face does, so getting away costs more than passing.", "energies": {"barrier_from_above_eV": {"r²SCAN+rVV10": 3.18, "HSE06+D3(BJ)": 3.14, "rev-vdW-DF2": 3.5, "RPBE+D3(0)": 3.77}, "binding_energy_eV": {"r²SCAN+rVV10": 6.75, "HSE06+D3(BJ)": 6.74, "rev-vdW-DF2": 6.73, "RPBE+D3(0)": 6.03}, "top_over_the_free_atom_eV": {"r²SCAN+rVV10": -3.57, "HSE06+D3(BJ)": -3.6, "rev-vdW-DF2": -3.22, "RPBE+D3(0)": -2.26}, "deepest_minimum_over_an_adatom_on_the_perfect_sheet_eV": {"r²SCAN+rVV10": -6.18, "HSE06+D3(BJ)": -6.21, "rev-vdW-DF2": -6.04, "RPBE+D3(0)": -5.6}, "top_over_an_adatom_on_the_perfect_sheet_eV": {"r²SCAN+rVV10": -3.0, "HSE06+D3(BJ)": -3.06, "rev-vdW-DF2": -2.54, "RPBE+D3(0)": -1.83}}, "agreement": {"barrier_from_above": "The 4 functionals span 0.63 eV (20% of r²SCAN+rVV10's value), and agree on the sign.", "binding_energy": "The 4 functionals span 0.72 eV (11% of r²SCAN+rVV10's value), and agree on the sign.", "top_over_the_free_atom": "The 4 functionals span 1.34 eV (38% of r²SCAN+rVV10's value), and agree on the sign."}, "the_guest's_vibrations_per_cm": {"about": "Harmonic, and negative where imaginary. The sheet is held still, so the top's lowest, which is taken as the one along the path, can be real. Those under about 100, or 200 for H, are within the noise.", "at_the_landing_from_above": [410, 414, 434], "at_the_top": [-116, 840, 842]}, "what_zero_point_energy_would_add_to_the_barrier_eV": 0.03, "rates": {"about": "Passages a second of an atom at the upper landing, by harmonic transition-state theory with no tunnelling: the prefactor times exp(−barrier/kT). The prefactor has only the guest's own vibrations and zero-point energy, with the sheet held still and soft or imaginary modes taken as at least 50 cm⁻¹, so it's rough, by a factor of ten or more. It leaves out getting away on the far side, and the atom's leaving, pairing or etching the sheet by easier ways.", "at_25_C": {"log10_of_the_prefactor_per_s": 12.2, "log10_of_the_rate_per_s": {"r²SCAN+rVV10": -41.6, "HSE06+D3(BJ)": -40.9, "rev-vdW-DF2": -47.0, "RPBE+D3(0)": -51.5}, "spread_in_decades": 10.6}, "at_400_C": {"log10_of_the_prefactor_per_s": 12.4, "log10_of_the_rate_per_s": {"r²SCAN+rVV10": -11.4, "HSE06+D3(BJ)": -11.1, "rev-vdW-DF2": -13.8, "RPBE+D3(0)": -15.8}, "spread_in_decades": 4.7}}, "landing_from_above": {"height_A": 1.15, "nearest_neighbours_A": {"N": [1.83, 1.83, 1.84]}, "moment_in_the_guest's_paw_sphere_muB": 0.0, "guest_bader_charge_e": 1.67, "largest_move_of_a_sheet_atom_A": 0.47, "cell_moment_muB": 0}, "top_of_the_path": {"height_A": 0.02, "nearest_neighbours_A": {"N": [1.59, 1.59, 1.59]}, "moment_in_the_guest's_paw_sphere_muB": 0.0, "guest_bader_charge_e": 2.96, "largest_move_of_a_sheet_atom_A": 0.23, "cell_moment_muB": {"r²SCAN+rVV10": 1.0, "HSE06+D3(BJ)": 1.0, "rev-vdW-DF2": 0.79, "RPBE+D3(0)": 0.93}, "energy_of_deforming_the_sheet_alone_eV": 1.99}, "path": {"about": "From above to below, in r²SCAN+rVV10 on the quicker settings and the coarser mesh. Energies count from the landing from above, and the images' include the smearing's entropy. Images are only roughly relaxed, on springs, and can lie a few per cent over a saddle. Of two humps in a hop that mirror each other only one was climbed.", "steps": [{"minimum_eV": 0.0, "height_A": 1.15, "nearest_neighbours_A": {"N": [1.83, 1.83, 1.84]}}, {"hop": "climbed", "top_eV": 3.15, "images_height_A": [1.15, 0.73, 0.02, -0.76, -1.15], "images_eV": [0.0, 0.81, 3.15, 0.72, 0.0], "images_cell_moment_muB": [0.0, 0.0, 1.0, 0.0, 0.0]}, {"minimum_eV": 0.0, "height_A": -1.15, "nearest_neighbours_A": {"N": [1.83, 1.83, 1.84]}}], "crosses_this_far_from_the_axis_A": 0.0}, "structures": {"about": "Cartesian positions in Å, from r²SCAN+rVV10, of the guest and then of 24 of the sheet's atoms about its way.", "cell": [[14.737, 0.0, 0.0], [-7.368, 12.762, 0.0], [0.0, 0.0, 14.0]], "empty": ["N 1.29 -0.75 -0.04", "C -1.17 2.14 -0.06", "N -0.01 1.50 -0.18", "C -1.22 3.56 -0.01", "C 1.27 -2.08 0.02", "C 2.48 -2.84 0.02", "C 2.44 -0.06 -0.06", "C 3.70 -0.72 -0.03", "C 1.16 2.13 -0.11", "C 2.41 1.39 -0.10", "C 0.00 4.27 -0.02", "C 1.22 3.56 -0.04", "C 3.70 -2.14 0.00", "C 3.64 2.10 -0.06", "C -3.69 -0.72 0.02", "C -3.69 -2.13 0.02", "C -2.47 -2.83 0.03", "C -2.44 -0.05 0.08", "N -1.30 -0.74 0.20", "C -3.65 2.11 0.01", "C -2.41 1.39 0.01", "C 0.00 -4.21 0.05", "C -1.26 -2.08 0.10", "C 0.00 -2.78 0.07"], "landing_from_above": ["Si 0.00 0.00 1.32", "N 1.31 -0.76 0.29", "C -1.20 2.15 0.14", "N 0.00 1.51 0.29", "C -1.23 3.55 0.01", "C 1.26 -2.12 0.14", "C 2.47 -2.84 0.00", "C 2.46 -0.03 0.14", "C 3.69 -0.71 0.00", "C 1.21 2.15 0.14", "C 2.42 1.40 0.16", "C 0.00 4.27 -0.02", "C 1.23 3.56 0.01", "C 3.69 -2.13 -0.03", "C 3.66 2.12 0.06", "C -3.69 -0.71 0.01", "C -3.69 -2.13 -0.02", "C -2.47 -2.84 0.01", "C -2.47 -0.03 0.14", "N -1.31 -0.76 0.29", "C -3.66 2.12 0.06", "C -2.43 1.40 0.16", "C 0.00 -4.23 0.06", "C -1.26 -2.12 0.14", "C 0.00 -2.80 0.16"], "top_of_the_path": ["Si 0.00 0.00 0.01", "N 1.38 -0.80 0.00", "C -1.27 2.21 -0.01", "N 0.00 1.59 0.00", "C -1.25 3.59 0.00", "C 1.28 -2.20 0.00", "C 2.48 -2.87 0.00", "C 2.55 0.00 0.00", "C 3.73 -0.71 0.00", "C 1.27 2.21 -0.01", "C 2.46 1.42 0.00", "C 0.00 4.29 0.00", "C 1.25 3.59 0.00", "C 3.71 -2.14 0.00", "C 3.69 2.13 0.00", "C -3.73 -0.71 0.00", "C -3.71 -2.14 0.00", "C -2.48 -2.87 0.00", "C -2.55 0.00 -0.01", "N -1.38 -0.80 0.00", "C -3.69 2.13 0.00", "C -2.46 1.42 -0.01", "C 0.00 -4.26 0.00", "C -1.28 -2.20 -0.01", "C 0.00 -2.84 -0.01"]}, "run_times": ["r²SCAN+rVV10 relaxations of the perfect sheet's unit in VASP, at eight lattice constants (2 atoms): 292 s on 8 vCPUs (AMD EPYC).", "r²SCAN+rVV10 relaxation in VASP, with any trials of other spin states, 4 runs (71 to 72 atoms): 1,064 to 3,946 s each on 16 vCPUs (AMD EPYC, Intel Xeon).", "a search for resting places and paths, by the learned potential PET-MAD-S 1.6 (72 atoms): 509 s on 8 vCPUs (AMD EPYC).", "r²SCAN+rVV10 relaxation of one image across its path, in VASP, 5 runs (72 atoms): 939 to 6,277 s each on 16 vCPUs (AMD EPYC, Intel Xeon).", "r²SCAN+rVV10 search for a saddle in VASP, with the guest's vibrations and any trials of other spin states there (72 atoms): 9,333 s on 16 vCPUs (Intel Xeon).", "single points in VASP, with any trials of other spin states, by r²SCAN+rVV10, rev-vdW-DF2, RPBE+D3(0), 3 runs (71 to 72 atoms): 3,711 to 14,649 s each on 16 vCPUs (AMD EPYC).", "single points in VASP, with any trials of other spin states, by r²SCAN+rVV10, HSE06+D3(BJ), 3 runs (71 to 72 atoms): 2,711 to 5,734 s each on 32 vCPUs (AMD EPYC, Intel Xeon).", "single points in VASP, with any trials of other spin states, by r²SCAN+rVV10 (71 atoms): 3,134 s on 16 vCPUs (AMD EPYC).", "the guest's vibrations by finite differences, in r²SCAN+rVV10, in VASP (72 atoms): 717 s on 16 vCPUs (AMD EPYC).", "single points in VASP, with any trials of other spin states, by r²SCAN+rVV10, rev-vdW-DF2, RPBE+D3(0) (1 atoms): 624 s on 8 vCPUs (AMD EPYC).", "single points in VASP, with any trials of other spin states, by r²SCAN+rVV10, HSE06+D3(BJ) (1 atoms): 360 s on 8 vCPUs (AMD EPYC).", "single points in VASP, with any trials of other spin states, by r²SCAN+rVV10 (1 atoms): 328 s on 8 vCPUs (AMD EPYC)."]}